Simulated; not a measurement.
{"formula": "Sc2Zn3Ga2", "space_group": "C2/m", "property": "plasma frequency and Fermi velocity", "method": {"name": "r²SCAN", "program": "The DFT code and BoltzTraP2 26.3.1", "known_error": "In our tests on 28 metals, its plasma frequencies missed the measured ones by 13% in the median and were mostly too high, most of all in the magnets Fe and FeSn, at 1.7 and 2.6 times the measured."}, "notes": ["BoltzTraP2 interpolated the bands from 468 irreducible k-points. The sums over the Fermi surface are at 300 K, without spin–orbit coupling. The plasma frequency is Drude's, unscreened. All electrons are taken to have one mean free path λ, which isn't calculated. Correlations that make electrons heavier are left out."], "structure": {"cell": {"a": 9.944, "b": 4.09, "c": 6.377, "beta": 113.63}, "sites": [["Sc", "4i", 0.3486, 0, 0.2329], ["Zn", "2a", 0, 0, 0], ["Zn", "4i", 0.0937, 0, 0.4238], ["Ga", "4i", 0.3516, 0, 0.7665]], "relaxed_in": "r²SCAN", "starting_structure": "a calculated one from the Alexandria database"}, "values": {"plasma_frequency_eV": 4.29, "rms_fermi_velocity_1e5_m_per_s": 5.5, "resistivity_times_mean_free_path_1e-16_ohm_m2": 15.3, "lowest_plasma_frequency_eV": 3.68, "highest_plasma_frequency_eV": 4.57, "resistivity_times_mean_free_path_along_best_axis_1e-16_ohm_m2": 13.7, "resistivity_times_mean_free_path_along_worst_axis_1e-16_ohm_m2": 19.4}, "ground_state": {"method": "r²SCAN", "program": "dft", "energy_above_hull_meV_per_atom": 78, "magnetic_order": "none"}, "notes_on_the_results": {"notes": ["The plasma frequency is 3.68 eV at 17° from c and 4.57 across that direction, with a root mean square of 4.29. On their own k-mesh, these sums have 0.40 states per eV and atom at the Fermi level.", "The resistivity times λ is 13.7 × 10⁻¹⁶ Ω m² along b, 14.1 at 12° from the normal to the bc plane and 19.4 at 12° from c, with a harmonic mean of 15.3."]}, "run_times": {"this_property": ["r²SCAN single point with band energies, 3 runs (7 atoms, 420 k-points): from 9 s (bands at 186 k-points) to 11 s (bands at 468 k-points) on 16 vCPUs (AMD EPYC), summing to 30 s.", "BoltzTraP2, band interpolation and Boltzmann transport, 2 runs (7 atoms, 5 bands): 8 s (468 irreducible k-points) and 10 s (186 irreducible k-points) on 4 vCPUs (AMD EPYC).", "Together these used 9.2 vCPU-minutes."]}}